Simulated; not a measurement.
{"series": "Substitutional B at the perfect screw dislocation (glide set) in diamond-cubic elements", "what_changes": "the host", "about": "These values are gathered from the members' own records, and the series may have further members that aren't given here. A pair of members is compared in the methods that have both. The methods disagree on it if two put it in opposite orders, each by more than any stated margin, and it's otherwise too close to tell if one is within that margin. Signs are counted likewise. A percentage is null where the mean size is within the margin. Agreement between methods doesn't show that they're right.", "quantities": [{"quantity": "the binding energy at the best place found, with the Fermi level at mid-gap unless a note says otherwise, in eV (positive for attraction)", "methods_and_checks": ["Plane-wave PAW DFT, on periodic arrays of dislocations 1 to 4 nm apart. r²SCAN relaxed the structures, and the other methods are single points. This kind of calculation missed its small check against measurements. In Si, r²SCAN binds neutral O 44% and neutral B 90% more strongly than measured, and neutral Au 53% more weakly, though measurements average over sites. A weaker check of sites, mostly against images of nitride alloys, passed with 9 of 10: in eight cases in GaN, AlN and diamond (four from one experiment) r²SCAN puts the solute on the observed side of the core, as its size alone would, and in GaN it picks the dislocation that gathers more Al, but not the one that gathers more Mg. Binding energies in other hosts, and the charge levels, are unchecked."], "members": [{"member": "Si", "note": "Its charge is −1 at the core and −1 in the perfect crystal.", "r²SCAN": 0.07, "HSE06": 0.07, "dielectric-dependent r²SCAN hybrid": 0.07}, {"member": "Ge", "note": "Its charge is −1 at the core and −1 in the perfect crystal. Its Fermi level is 48% of the way up the gap. In r²SCAN the clean cell would itself take up charge at that Fermi level, so the neutral line isn't the true reference there. Its record lists other doubts.", "r²SCAN": 0.07, "HSE06": 0.07, "dielectric-dependent r²SCAN hybrid": 0.07}], "agreement": {"margin": 0.03, "all methods": {"on_each_member's_sign": {"agree": 2, "disagree": 0}, "on_each_pair's_order": {"agree": 0, "disagree": 0, "too_close_to_tell": 1}}, "HSE06 against r²SCAN": {"on_each_member's_sign": {"agree": 2, "disagree": 0}, "on_each_pair's_order": {"agree": 0, "disagree": 0, "too_close_to_tell": 1}, "mean_difference": 0.0, "mean_absolute_difference_as_percent_of_the_mean_size": 0.0, "mean_absolute_difference_in_changes_between_members_as_percent_of_their_mean_size": null}, "dielectric-dependent r²SCAN hybrid against r²SCAN": {"on_each_member's_sign": {"agree": 2, "disagree": 0}, "on_each_pair's_order": {"agree": 0, "disagree": 0, "too_close_to_tell": 1}, "mean_difference": 0.0, "mean_absolute_difference_as_percent_of_the_mean_size": 0.0, "mean_absolute_difference_in_changes_between_members_as_percent_of_their_mean_size": null}}}]}